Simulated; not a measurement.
{"material": "amorphous SiO₂/largely crystalline HfO₂ with an oxide layer of 75% Sc and 25% Ge", "family": "dipole layers between amorphous silica and largely crystalline hafnia", "design": {"dopant": "Ge", "codopant": "Sc", "share": 75}, "added_cations_1e14_per_cm2": {"Ge": 1.81, "Sc": 5.44}, "method": "Learned potentials made this structure. NEP89 quenched the two films, and PET-MAD relaxed them, and then, with every mass set to 25 u, melted the middle of the stack at 5000 K, held it at 3200 K for 4.5 ps, cooled it to 1400 K in 9 ps and then to 100 K, and relaxed it. r²SCAN at 500 eV (PAW, Γ point, dipole correction) then relaxed it for up to 12 steps, towards 0.12 eV/Å. Atoms tagged 0 stayed where the potentials put them, and those tagged 2 moved as one body. The undoped stacks' and crystalline oxides' values were calculated beforehand in the DFT code, with the same PAW files. A threshold shift is the vacuum step of a blank, which is the same stack with a layer of HfO₂, less this stack's.", "check_against_measurements": "This method missed its check: for six elements, differences between mean shifts were 0.32 V off, where 0.25 was allowed and predicting no change gives 0.44. That supports a large change's direction, and not its size. The other quantities are unchecked. No measured shift was compared for Ge. Measured with Sc alone, in other stacks: −0.05 V for a whole film of its oxide, with fixed charge taken out (Adachi et al., ECS Transactions 11(4), 157, 2007).", "limits": "There is no silicon channel, gate metal or fixed charge, and the layer was put at the interface by hand. The potentials have no explicit long-range electrostatics. PET-MAD's energies favour large dipoles more than r²SCAN's do, so it probably exaggerates differences between layers. The slab's free faces can set its gap. The melt's height is fixed by an assumed volume for each oxide, which the added thickness mostly repeats.", "note": "This is one small glass. Its step scatters from glass to glass by 0.6 to 1.2 V, depending on the layer, so only the mean of many is a prediction. A state's shares are as the DFT code divides it among the atoms, and another division would give other shares.", "zero_of_the_shifts": "The blank only adds HfO₂ to HfO₂, which should shift nothing, yet its vacuum step lies 0.26 ± 0.05 V from that of the stack with no layer, for an unknown cause. So the zero of these shifts is unsure by about that much, and those from the blank were mostly more negative than the measured ones. This layer's mean shift is negative from the blank and positive from the stack with no layer, so the calculation doesn't show which way it moves a threshold.", "threshold_shift_of_all_cells_V": {"mean": -0.05, "standard_error": 0.074, "cells": 128, "mean_from_the_stack_with_no_layer": 0.215}, "r2SCAN": {"vacuum_step_hafnia_less_silica_eV": -0.946, "slab_gap_eV": 4.16, "highest_filled_state_shares": {"O": 0.96, "Si": 0.0, "Hf": 0.04, "Sc": 0.0, "Ge": 0.0}, "lowest_empty_state_shares": {"O": 0.46, "Si": 0.02, "Hf": 0.21, "Sc": 0.24, "Ge": 0.06}, "threshold_shift_V": -0.344, "largest_force_left_eV_per_angstrom": 0.149, "dopants": {"Ge": {"effective_coordination_number": 3.88, "oxygen_bond_angstrom": 1.753, "share_of_its_oxygens_on_Si": 0.0, "share_of_its_oxygens_on_Hf": 0.88}, "Sc": {"effective_coordination_number": 4.49, "oxygen_bond_angstrom": 2.059, "share_of_its_oxygens_on_Si": 0.42, "share_of_its_oxygens_on_Hf": 0.58}}, "Si_O_Si_bridges": 42, "oxygens_on_one_Si": 12, "O_O_bonds": 0}, "structure_from_the_learned_potentials": {"cell_angstrom": [10.5, 10.5, 29.0], "elements": "O O O Si O Si Si Si Si O O O Si O O Si O O Si O Si O O Si O Si O Si O Si O O O O O Si O O Si O Si O O O O O O Si O O O O O O O Si O Si Si Si Si O Si O O O O O Si O O O O Hf O Hf Hf O O O O O O O O O Hf Hf O O O Hf O Hf O O O O Hf O Hf O O O Hf O Hf Hf O O O O Hf Hf Hf O Hf Hf O Hf O O O Hf Hf Hf O O O Hf O Hf O O O O O O O O Hf O O O O O Sc O O O Sc O O O O O Ge Sc Sc Sc O Ge O O Sc", "tags": "101001111001011111000011000010001111110101010010000100011110101101010100221221221222211121211122222122112111212212211112111122121221112121111222111111111111111111111", "positions_angstrom": [[2.834, 5.253, 10.254], [8.64, 5.703, 7.689], [2.281, 9.798, 9.34], [5.654, 4.928, 6.879], [6.681, 10.021, 8.989], [5.338, 0.337, 8.686], [0.669, 6.905, 12.641], [3.204, 5.641, 11.779], [1.586, 4.804, 9.369], [6.353, 4.644, 8.326], [8.553, 8.902, 7.571], [4.166, 3.184, 17.819], [1.719, 0.686, 8.67], [8.862, 9.667, 12.77], [7.521, 6.522, 14.37], [9.876, 9.256, 11.519], [4.686, 0.838, 10.095], [0.656, 10.137, 12.013], [2.967, 1.622, 6.101], [2.766, 3.223, 5.79], [8.082, 9.222, 9.068], [2.188, 3.916, 8.159], [7.345, 8.01, 9.978], [0.36, 2.552, 10.925], [8.873, 7.211, 5.542], [7.969, 4.474, 8.536], [9.904, 9.843, 5.53], [2.728, 4.519, 6.744], [0.228, 5.344, 12.812], [0.227, 0.651, 6.071], [0.451, 7.987, 6.912], [4.494, 1.259, 5.608], [7.44, 4.058, 12.492], [9.307, 9.7, 10.04], [8.23, 4.232, 10.079], [3.501, 8.763, 8.925], [1.172, 1.568, 9.945], [6.356, 7.584, 12.335], [8.563, 2.838, 6.148], [0.858, 2.644, 12.532], [8.208, 5.837, 6.118], [6.834, 1.978, 10.947], [2.876, 1.287, 7.695], [5.933, 9.084, 17.399], [8.455, 3.114, 7.762], [5.592, 3.574, 6.014], [2.245, 6.961, 12.116], [9.53, 8.482, 6.358], [0.432, 0.506, 7.687], [6.58, 5.996, 6.071], [1.726, 0.815, 5.409], [6.171, 9.917, 11.625], [4.114, 5.325, 7.005], [0.811, 6.047, 8.698], [7.326, 1.817, 5.733], [6.047, 8.396, 10.951], [5.246, 6.812, 15.971], [7.432, 9.344, 16.699], [5.653, 0.956, 11.419], [1.43, 6.865, 7.446], [7.888, 3.165, 11.265], [1.761, 5.754, 6.295], [1.202, 4.111, 13.265], [0.513, 4.009, 10.275], [8.563, 4.352, 5.462], [4.55, 8.287, 10.151], [5.712, 1.647, 7.846], [4.441, 9.685, 7.959], [5.797, 2.002, 6.276], [10.197, 7.652, 11.552], [2.737, 7.598, 8.076], [9.898, 2.016, 5.767], [8.185, 2.973, 21.778], [9.658, 9.972, 23.162], [2.945, 8.379, 17.597], [9.66, 2.972, 23.162], [1.821, 8.222, 22.059], [6.557, 8.227, 19.96], [0.454, 4.72, 23.53], [2.934, 6.472, 21.775], [1.1, 0.334, 14.506], [5.655, 6.474, 21.581], [8.513, 1.223, 23.591], [3.262, 4.722, 23.589], [8.183, 6.475, 21.779], [1.809, 4.783, 19.852], [8.023, 2.96, 19.367], [2.422, 6.533, 18.804], [0.454, 8.222, 23.533], [5.164, 4.348, 14.796], [5.654, 9.972, 21.581], [4.343, 8.517, 16.229], [3.261, 2.454, 15.291], [9.563, 6.392, 19.616], [0.408, 2.971, 21.574], [5.702, 1.222, 23.538], [2.936, 2.972, 21.774], [8.514, 8.224, 23.591], [4.408, 2.971, 23.165], [9.611, 4.266, 19.492], [7.072, 1.223, 22.066], [3.261, 1.223, 23.588], [2.046, 8.193, 19.936], [0.836, 3.203, 17.431], [7.073, 4.723, 22.064], [5.229, 0.993, 16.225], [7.551, 6.145, 16.378], [9.485, 10.127, 19.539], [0.405, 9.971, 21.575], [4.315, 6.067, 18.624], [0.406, 6.472, 21.576], [8.515, 4.725, 23.59], [6.098, 10.025, 19.328], [7.07, 8.223, 22.068], [1.823, 4.72, 22.059], [1.832, 1.269, 19.916], [4.487, 4.874, 16.69], [0.778, 2.986, 19.495], [8.022, 2.558, 17.475], [4.405, 9.972, 23.165], [0.38, 6.371, 18.077], [8.024, 6.485, 18.414], [2.451, 0.768, 17.196], [5.152, 2.28, 14.6], [1.822, 1.222, 22.058], [9.659, 6.472, 23.162], [7.145, 2.552, 14.801], [5.703, 4.721, 23.535], [9.65, 1.69, 19.634], [4.406, 6.471, 23.165], [5.658, 2.971, 21.58], [2.269, 9.986, 18.896], [2.68, 4.454, 12.779], [9.783, 1.977, 15.155], [3.261, 8.222, 23.587], [7.121, 9.862, 15.194], [0.454, 1.223, 23.53], [7.067, 1.17, 19.954], [0.414, 9.917, 18.314], [9.384, 8.264, 20.085], [0.606, 4.934, 16.59], [2.933, 9.972, 21.775], [8.182, 9.973, 21.778], [5.702, 8.222, 23.54], [7.987, 10.11, 18.062], [4.974, 1.496, 12.77], [6.16, 6.244, 19.357], [2.496, 5.596, 16.818], [6.336, 4.944, 17.391], [9.304, 2.222, 11.347], [6.24, 5.464, 13.2], [8.29, 8.028, 16.365], [7.006, 4.589, 20.025], [3.63, 9.083, 14.53], [1.06, 3.962, 14.852], [0.709, 7.778, 13.986], [4.051, 1.524, 17.38], [10.056, 0.861, 13.441], [7.512, 8.469, 13.792], [1.463, 1.886, 15.777], [9.023, 4.672, 16.061], [8.449, 2.892, 15.843], [4.316, 0.32, 18.815], [4.747, 5.702, 11.966], [1.949, 9.3, 13.613]]}, "structure_after_r2SCAN": {"cell_angstrom": [10.5, 10.5, 29.0], "elements": "O O O Si O Si Si Si Si O O O Si O O Si O O Si O Si O O Si O Si O Si O Si O O O O O Si O O Si O Si O O O O O O Si O O O O O O O Si O Si Si Si Si O Si O O O O O Si O O O O Hf O Hf Hf O O O O O O O O O Hf Hf O O O Hf O Hf O O O O Hf O Hf O O O Hf O Hf Hf O O O O Hf Hf Hf O Hf Hf O Hf O O O Hf Hf Hf O O O Hf O Hf O O O O O O O O Hf O O O O O Sc O O O Sc O O O O O Ge Sc Sc Sc O Ge O O Sc", "tags": "101001111001011111000011000010001111110101010010000100011110101101010100221221221222211121211122222122112111212212211112111122121221112121111222111111111111111111111", "positions_angstrom": [[2.825, 5.329, 10.237], [8.64, 5.703, 7.689], [2.301, 9.799, 9.319], [5.654, 4.928, 6.879], [6.681, 10.021, 8.989], [5.335, 0.319, 8.656], [0.472, 6.757, 12.558], [3.148, 5.719, 11.77], [1.596, 4.813, 9.364], [6.353, 4.644, 8.326], [8.553, 8.902, 7.571], [4.603, 2.887, 16.971], [1.719, 0.686, 8.67], [8.869, 9.596, 12.613], [7.701, 6.266, 14.245], [9.892, 9.144, 11.402], [4.661, 0.842, 10.041], [0.702, 9.944, 11.928], [2.967, 1.622, 6.101], [2.766, 3.223, 5.79], [8.082, 9.222, 9.068], [2.188, 3.916, 8.159], [7.361, 8.023, 9.991], [0.369, 2.535, 10.904], [8.873, 7.211, 5.542], [7.969, 4.474, 8.536], [9.904, 9.843, 5.53], [2.728, 4.519, 6.744], [0.171, 5.171, 12.717], [0.227, 0.651, 6.071], [0.451, 7.987, 6.912], [4.494, 1.259, 5.608], [7.339, 3.964, 12.435], [9.356, 9.689, 9.959], [8.253, 4.237, 10.074], [3.522, 8.752, 8.929], [1.17, 1.538, 9.943], [6.51, 7.617, 12.386], [8.563, 2.838, 6.148], [0.92, 2.549, 12.479], [8.208, 5.837, 6.118], [6.878, 1.928, 10.795], [2.876, 1.287, 7.695], [6.241, 8.944, 17.228], [8.455, 3.114, 7.762], [5.592, 3.574, 6.014], [2.079, 6.953, 12.152], [9.53, 8.482, 6.358], [0.432, 0.506, 7.687], [6.58, 5.996, 6.071], [1.726, 0.815, 5.409], [6.143, 9.935, 11.588], [4.114, 5.325, 7.005], [0.811, 6.047, 8.698], [7.326, 1.817, 5.733], [6.078, 8.398, 11.0], [5.388, 6.82, 15.763], [7.735, 9.226, 16.566], [5.672, 0.962, 11.321], [1.43, 6.865, 7.446], [7.88, 3.124, 11.212], [1.761, 5.754, 6.295], [1.238, 4.015, 13.197], [0.542, 3.988, 10.258], [8.563, 4.352, 5.462], [4.576, 8.28, 10.155], [5.712, 1.647, 7.846], [4.451, 9.658, 7.932], [5.797, 2.002, 6.276], [10.075, 7.511, 11.41], [2.737, 7.598, 8.076], [9.898, 2.016, 5.767], [8.428, 2.774, 21.623], [9.902, 9.772, 23.008], [3.273, 8.342, 17.411], [9.904, 2.773, 23.008], [2.065, 8.022, 21.904], [6.782, 8.034, 19.809], [0.698, 4.521, 23.375], [3.178, 6.272, 21.62], [0.945, 0.056, 14.486], [5.899, 6.274, 21.426], [8.757, 1.024, 23.436], [3.506, 4.523, 23.434], [8.426, 6.276, 21.624], [2.075, 4.553, 19.696], [8.272, 2.759, 19.258], [2.617, 6.307, 18.706], [0.697, 8.023, 23.378], [5.08, 4.321, 14.548], [5.898, 9.773, 21.427], [4.541, 8.64, 15.949], [3.11, 2.129, 14.768], [9.714, 6.196, 19.502], [0.651, 2.772, 21.42], [5.946, 1.022, 23.383], [3.18, 2.773, 21.619], [8.757, 8.025, 23.436], [4.652, 2.772, 23.01], [9.864, 4.069, 19.321], [7.315, 1.024, 21.912], [3.505, 1.024, 23.433], [2.318, 8.004, 19.784], [1.021, 2.995, 17.307], [7.317, 4.524, 21.91], [5.004, 0.391, 15.791], [7.78, 6.003, 16.237], [9.773, 9.912, 19.452], [0.649, 9.772, 21.421], [4.511, 5.889, 18.49], [0.649, 6.273, 21.421], [8.758, 4.525, 23.435], [6.374, 9.824, 19.148], [7.313, 8.024, 21.913], [2.067, 4.521, 21.904], [2.086, 1.068, 19.779], [4.67, 4.949, 16.437], [1.013, 2.757, 19.344], [8.203, 2.343, 17.381], [4.649, 9.772, 23.011], [0.578, 6.223, 18.014], [8.239, 6.388, 18.247], [2.561, 0.682, 17.096], [5.054, 2.23, 14.486], [2.066, 1.023, 21.904], [9.902, 6.273, 23.007], [7.042, 2.501, 14.87], [5.946, 4.522, 23.38], [9.894, 1.482, 19.51], [4.65, 6.271, 23.01], [5.901, 2.772, 21.426], [2.518, 9.781, 18.741], [2.683, 4.46, 12.697], [9.793, 1.936, 14.953], [3.504, 8.023, 23.432], [7.531, 9.86, 15.091], [0.697, 1.024, 23.375], [7.311, 0.968, 19.808], [0.666, 9.669, 18.198], [9.605, 8.058, 20.023], [0.744, 4.749, 16.548], [3.177, 9.773, 21.62], [8.426, 9.774, 21.624], [5.945, 8.023, 23.385], [8.299, 9.893, 17.969], [5.035, 1.581, 12.644], [6.365, 6.075, 19.189], [2.65, 5.413, 16.742], [6.498, 4.88, 17.206], [9.315, 2.223, 11.33], [6.215, 5.471, 13.111], [8.519, 7.89, 16.097], [7.289, 4.439, 19.855], [3.525, 8.768, 14.326], [1.133, 3.906, 14.783], [0.339, 7.629, 13.897], [4.235, 1.206, 17.144], [10.021, 0.713, 13.347], [7.89, 8.262, 13.841], [1.482, 1.67, 15.613], [9.17, 4.495, 16.014], [8.475, 2.771, 15.734], [4.594, 0.198, 18.62], [4.67, 5.947, 11.984], [1.801, 9.04, 13.554]]}, "run_times": ["melt and quench of 2 cells with the learned potential PET-MAD, 64 runs (165 atoms): 1,991 to 5,880 s each on 4 vCPUs (AMD EPYC, Intel Xeon).", "r²SCAN relaxation, 128 runs (165 atoms): 129 to 1,307 s each on 16 vCPUs (AMD EPYC, Intel Xeon).", "HSE06 single point, 4 runs (165 atoms): 437 to 1,139 s each on 16 vCPUs (AMD EPYC, Intel Xeon)."]}